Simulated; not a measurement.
{"material": "A free film of monoclinic (P2₁/c) ZrO2 with (001) faces, 6 layers of cations thick, in a 1×2 cell, at its crystal's own lattice, bare", "series": ["A free film of monoclinic (P2₁/c) ZrO2 with (001) faces, 6 layers of cations thick, at its crystal's own lattice, bare. What changes is the cell, in which a larger one allows more reconstructions.", "A free film of a compound in the phase monoclinic (P2₁/c) with (001) faces, 6 layers of cations thick, in a 1×2 cell, at its crystal's own lattice, bare. What changes is the compound."], "method": "Plane-wave PAW DFT in VASP 6.6.1, with static nuclei and a 600 eV cutoff, on a neutral periodic film of Zr24O48 with 14 Å of vacuum and a dipole correction. It was cut from the crystal's r²SCAN+rVV10 structure (indexed on a cell of 5.130, 5.234 and 5.291 Å at 90.0°, 99.1° and 90.0°), with a face of 5.130 × 10.467 Å at 90.0°. Energies are on a 2×1 k-mesh that is shifted off Γ. Levels are on a 2×1 one with Γ, which can miss a band's edge, and so are HSE06's energies, as differences from r²SCAN+rVV10's. One-shot HSE06 is HSE06's energy and levels on r²SCAN+rVV10's orbitals, without self-consistency. There is no vibrational energy, substrate or electrode. The learned potential PET-MAD, with an electrostatic term of ours, relaxed 292 arrangements of a face on 1 cut between the layers of cations, with the inside held, and then 26 whole films. It also relaxed 1 start made from the forms that like films take at another thickness or strain, in a smaller cell or in a like compound. With steps from PET-MAD, r²SCAN+rVV10 relaxed 2 structures, and this is the lowest that keeps the phase. The others ended +0.23 eV from it. No larger cell was searched, and no other phase unless this film or a like one fell into it. Every atom was free, with no symmetry. The other functionals' values are single points on that structure and on its crystal's. By our own marks, a film keeps its phase if at most a twentieth of its middle layers' bonds break, as few are new, and as vectors they lie within 0.42 Å of the crystal's on average. A bond that moves by over 1.2 Å counts as broken.", "known_errors": ["r²SCAN+rVV10's bare surface energies, as means over Wulff shapes, against 17 measured on oxides, nearly all by calorimetry on powders: 28% off on average (our mark is 25%), and 7 are too large in size; the changes between them are 79% off (mark 50%), and 37 of 49 go the right way. This missed our marks. The measurements disagree too: monoclinic ZrO2 has 3.45 J/m² by its heat of solution (Radha et al., 2009), and 1.93 by that of adsorbing water (Drazin and Castro, 2015).", "r²SCAN+rVV10's shifts of the outer atoms, against 18 from diffraction on TiO2, Al2O3, MgO and ZnO: 64% off on average (our mark is 40%), and 12 are too large in size; 16 of 18 have the right sign. This missed our marks.", "The crystals' ionisation energies in HSE06, one-shot or self-consistent, against 9 from photoemission on oxides and GaN: 7% off on average (our mark is 10%), and 3 are too large in size; the changes between them are 71% off (mark 50%), and 24 of 27 go the right way. This missed our marks.", "A search with twice the effort, from another seed, found a lower form, by over 0.02 J/m², in 0 of 40 bare films that keep their phase. The largest gain was 0.00 J/m², or 0% of their mean surface energy.", "The records give the forms so found, but a film with no such start may have missed as much.", "In PBEsol, Quantum ESPRESSO's energies for each area differ from VASP's by 1.1% on average, in 82 of our bare films.", "On average over the 319 of our bare ZrO2 films that had both, one-shot HSE06 differs from self-consistent HSE06 by 0.2% in the energy for each area, +0.05 eV (+0.6%) in the ionisation energy and +0.12 eV (+2.4%) in the gap."], "thickness_at_the_crystal's_density_nm": 1.57, "r²SCAN+rVV10_phase": "Of the 84 bonds that its middle has as cut, it has broken 0, and it has made 0 new. As vectors they lie 0.12 Å from the crystal's. The coordination there is 6.7. So it keeps its phase.", "energies": {"about": "The film's energy over that of its crystal, for the area of its two faces, so it's their mean.", "surface_energy_J_per_m2": {"r²SCAN+rVV10": 1.756, "r²SCAN": 1.507, "PBEsol": 1.432, "LDA": 1.711, "one-shot HSE06": 1.363, "HSE06": 1.363, "spread_as_percent_of_the_main_value": 22}, "the_compound's_usual_phase": "monoclinic (P2₁/c)", "the_film's_energy_over_that_phase's_crystal_meV_per_cation": {"r²SCAN+rVV10": 490.4, "r²SCAN": 420.8, "PBEsol": 400.0, "LDA": 477.9, "one-shot HSE06": 380.7, "HSE06": 380.7}}, "r²SCAN+rVV10_stress": {"about": "The film's stress beyond its crystal's, as the mean of its two faces. It's positive where a face would shrink, and x is along the cell's first axis.", "surface_stress_N_per_m": {"xx": -0.49, "yy": 2.33, "xy": 0.08}}, "levels_eV": {"the_top's_vacuum_over_the_bottom's": {"r²SCAN+rVV10": 0.0, "r²SCAN": 0.0, "PBEsol": 0.0, "LDA": 0.0, "HSE06": 0.0}, "about_the_edges": "Against the vacuum beside each face. The film's own edges are its last filled and first empty levels, wherever in the film they lie. The crystal's edges are those of the bulk, placed by the mean potential at the middle layers' cations, so they leave out surface states and confinement.", "the_film's_own_edges": {"r²SCAN+rVV10": {"top": {"ionisation_energy": 7.92, "electron_affinity": 3.6}, "bottom": {"ionisation_energy": 7.93, "electron_affinity": 3.6}, "gap": 4.33}, "one-shot HSE06": {"top": {"ionisation_energy": 8.67, "electron_affinity": 3.15}, "bottom": {"ionisation_energy": 8.67, "electron_affinity": 3.15}, "gap": 5.52}, "HSE06": {"top": {"ionisation_energy": 8.67, "electron_affinity": 3.25}, "bottom": {"ionisation_energy": 8.67, "electron_affinity": 3.25}, "gap": 5.42}}, "the_crystal's_edges": {"r²SCAN+rVV10": {"top": {"ionisation_energy": 7.91, "electron_affinity": 3.77}, "bottom": {"ionisation_energy": 7.91, "electron_affinity": 3.77}, "gap": 4.14}, "one-shot HSE06": {"top": {"ionisation_energy": 8.64, "electron_affinity": 3.33}, "bottom": {"ionisation_energy": 8.64, "electron_affinity": 3.33}, "gap": 5.31}, "HSE06": {"top": {"ionisation_energy": 8.65, "electron_affinity": 3.43}, "bottom": {"ionisation_energy": 8.65, "electron_affinity": 3.43}, "gap": 5.22}}}, "r²SCAN+rVV10_structure": {"about": "Coordinations are Hoppe's effective ones, with their weighted bond lengths. An anion's charge is Bader's, with its hydrogens'. A face's anions are those down to 1.2 Å under its outer layer of cations.", "space_group_within_0.05_A": "P-1", "its_cut_leaves_two_like_faces": true, "the_crystal": {"coordination": 6.7, "bond_A": 2.143, "bader_charge_e": 2.67, "anions": ["8 O on 3 cations at 2.10 Å, -1.31 e", "8 O on 4 cations at 2.21 Å, -1.36 e"]}, "layers_of_cations_from_the_top": {"coordination": [4.9, 6.5, 6.7, 6.7, 6.5, 4.9], "bond_A": [2.054, 2.139, 2.142, 2.142, 2.139, 2.054], "bader_charge_e": [2.6, 2.67, 2.67, 2.67, 2.67, 2.6]}, "spacings_between_them_A": [2.634, 2.638, 2.641, 2.638, 2.634], "their_changes_from_the_crystal's_percent": [0.8, 1.0, 1.1, 1.0, 0.8], "each_face's_anions_and_any_foreign_ones_inside": {"top": ["4 O on 2 cations at 1.98 Å, -1.24 e", "2 O on 3 cations at 2.12 Å, -1.33 e", "1 O on 4 cations at 2.25 Å, -1.39 e"], "bottom": ["4 O on 2 cations at 1.98 Å, -1.24 e", "2 O on 3 cations at 2.12 Å, -1.33 e", "1 O on 4 cations at 2.25 Å, -1.39 e"]}, "cell_A": [[5.13, 0.0, 0.0], [0.0, 10.467, 0.0], [0.0, 0.0, 29.4]], "fractional_positions": {"O": "0.3408 0.3174 0.7626; 0.3868 0.8741 0.7598; 0.2466 0.5887 0.7565; 0.9084 0.0903 0.7529; 0.8688 0.8319 0.7079; 0.8218 0.3499 0.7079; 0.4419 0.1205 0.6878; 0.5053 0.6190 0.6817; 0.3507 0.3763 0.6738; 0.4164 0.8759 0.6707; 0.9777 0.1493 0.6561; 0.0331 0.6577 0.6559; 0.9203 0.4083 0.6157; 0.9346 0.9064 0.6157; 0.5519 0.1293 0.5959; 0.5594 0.6276 0.5926; 0.4647 0.3719 0.5850; 0.4711 0.8725 0.5840; 0.0957 0.0919 0.5652; 0.0951 0.5913 0.5640; 0.0090 0.8399 0.5260; 0.0119 0.3407 0.5254; 0.6406 0.1218 0.5052; 0.6415 0.6214 0.5044; 0.5513 0.8779 0.4956; 0.5521 0.3775 0.4949; 0.1808 0.1587 0.4746; 0.1839 0.6594 0.4741; 0.0976 0.9081 0.4360; 0.0967 0.4075 0.4348; 0.7214 0.6269 0.4160; 0.7278 0.1276 0.4150; 0.6332 0.8718 0.4074; 0.6405 0.3701 0.4041; 0.2577 0.5931 0.3844; 0.2722 0.0912 0.3843; 0.1591 0.8420 0.3441; 0.2146 0.3502 0.3439; 0.7758 0.6237 0.3293; 0.8417 0.1232 0.3262; 0.6869 0.8806 0.3183; 0.7504 0.3791 0.3122; 0.3705 0.1498 0.2922; 0.3234 0.6677 0.2922; 0.2837 0.4094 0.2472; 0.9457 0.9109 0.2435; 0.8052 0.6256 0.2402; 0.8515 0.1822 0.2374", "Zr": "0.5019 0.4600 0.7315; 0.6348 0.9767 0.7264; 0.1114 0.2198 0.7208; 0.2212 0.7424 0.7183; 0.6773 0.2747 0.6429; 0.7067 0.7616 0.6405; 0.2505 0.0214 0.6284; 0.2514 0.5233 0.6267; 0.7719 0.9777 0.5523; 0.7711 0.4773 0.5514; 0.3352 0.2279 0.5383; 0.3385 0.7300 0.5377; 0.8546 0.7693 0.4624; 0.8576 0.2714 0.4617; 0.4216 0.0220 0.4486; 0.4208 0.5216 0.4477; 0.9408 0.9763 0.3733; 0.9417 0.4781 0.3716; 0.4853 0.7380 0.3595; 0.5149 0.2248 0.3571; 0.9709 0.7573 0.2818; 0.0807 0.2798 0.2792; 0.5575 0.5229 0.2737; 0.6903 0.0396 0.2685"}}, "run_times": ["a crystal's r²SCAN+rVV10 relaxation in VASP, with steps from PET-MAD (12 atoms): 274 s on 16 vCPUs (AMD EPYC).", "a search of the faces with the learned potential PET-MAD, 4 runs (36 to 72 atoms): 185 to 335 s each on 16 vCPUs (AMD EPYC).", "a film's r²SCAN+rVV10 relaxation in VASP, with steps from PET-MAD, 3 runs (36 to 72 atoms): 556 to 1,914 s each on 16 vCPUs (AMD EPYC).", "relaxations with the learned potential PET-MAD, 2 runs (36 to 72 atoms): 32 to 41 s each on 8 vCPUs (AMD EPYC, Intel Xeon).", "a film's single points in VASP, in r²SCAN+rVV10, r²SCAN, PBEsol and the LDA, with Bader's charges by critic2 (72 atoms): 1,300 s on 16 vCPUs (AMD EPYC).", "a film's one-shot HSE06 single point in VASP, after one in r²SCAN+rVV10 (72 atoms): 1,067 s on 16 vCPUs (AMD EPYC).", "a film's HSE06 single point in VASP, after one in r²SCAN+rVV10 (72 atoms): 5,453 s on 32 vCPUs (AMD EPYC).", "a crystal's single points in VASP, in r²SCAN+rVV10, r²SCAN, PBEsol and the LDA, with Bader's charges by critic2 (24 atoms): 359 s on 8 vCPUs (AMD EPYC).", "a crystal's one-shot HSE06 single point in VASP, after one in r²SCAN+rVV10 (24 atoms): 121 s on 16 vCPUs (Intel Xeon).", "a crystal's HSE06 single point in VASP, after one in r²SCAN+rVV10, 2 runs (12 to 24 atoms): 1,148 to 1,464 s each on 32 vCPUs (AMD EPYC, Intel Xeon).", "a crystal's single points in VASP, in r²SCAN+rVV10, r²SCAN, PBEsol and the LDA, with Bader's charges by critic2 (12 atoms): 179 s on 16 vCPUs (AMD EPYC).", "a crystal's one-shot HSE06 single point in VASP, after one in r²SCAN+rVV10 (12 atoms): 197 s on 8 vCPUs (AMD EPYC)."]}